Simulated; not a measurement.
{"subject": "A step of wet etching: the Ge–Si bond of GeH(SiH₃)(OH)–SiH₃, attacked in water by peracetic acid, as an oxidant, with 3 further water molecules", "context": "The cluster is a free molecule that stands for one site of SiGe, with no lattice to hold it. The etchant is met in mixtures of HF, H₂O₂ and acetic acid. Clusters and etchants are crossed systematically, so this needn't be a workable etch, and one step's rate isn't a film's etch rate.", "cluster_smiles": "[OH][GeH:1]([SiH3])[SiH3:2]", "etchant_smiles": "[OH:3][O:4]C(C)=O", "numbered_atoms": "1 is the centre, 2 leaves it, and 3 or an atom like it attacks, and parts from 4. Protons on N, O, S and halogens are free to move, so the names are of the starting forms.", "total_charge": 0, "method": {"search": "A learned potential (OrbMol-v2), with a correction for the solvent that we fitted to DFT, searched at random for the complexes, intermediates and saddles, with protons passing directly or by way of the other molecules. It kept only paths on which the named etchant breaks the named bond, though a water may bind the centre too, and which leave the cluster's other bonds whole. So an attack by another of the molecules, on another bond or on a capping group may be faster. Most of that search ran on a quicker network that we taught to copy the potential, which then refined the lowest. All structures are closed shells, so no path by way of radicals, or of the solid's own electrons and holes, was searched.", "structures_and_vibrations": "B3LYP-D4 in PySCF, in a C-PCM continuum of water with SMD's radii (but at least 2 Å for metals), then converged the lowest candidates, followed each saddle downhill to both its ends by relaxations in short steps, and gave the vibrations, by differences of its forces. Its basis is def2-SVP on H to F, and def2-TZVP on heavier atoms without the main groups' f functions, with diffuse functions on N, chalcogens and halogens. Every structure, vibration and energy here is from DFT or beyond. ", "energies": "Final energies are single points by PySCF, in the def2-TZVPD basis with density fitting, in SMD's continuum of water at 25 °C, with SMD18's radii for Br and I and at least 2 Å for each metal. Elements past Kr have def2's scalar-relativistic core potentials, and there is no other relativity, no spin–orbit coupling and no counterpoise correction. The second continuum is C-PCM, with 1.2 times the van der Waals radii (1.32 Å for H, and at least 2.4 Å for metals) and no surface tensions. The values in a vacuum are on the same structures. There most ions with two or more negative charges don't bind their last electrons, which only the basis holds in. CCSD(T) is a composite estimate of its basis limit in a vacuum, with ωB97M-V's solvation energy added: Hartree–Fock in quadruple zeta, MP2's correlation extrapolated from triple and quadruple zeta (both by PySCF), and Psi4's DLPNO-CCSD(T) less its local MP2 in triple zeta, with its normal cut-offs, but for a tight one on pairs and looser ones on triples. The bases are jun-cc-pV(n+d)Z for H, B to F and Al to Cl, cc-pwCVnZ for the d block, and aug-cc-pwCVnZ less its highest diffuse shell for the heavier p block, with core potentials from Cu on. The d block's outer cores and the heavier p block's d shells are correlated, and other cores are frozen. On 14 small reactions of ours, the local approximation was 0.014 eV (0.6% of their mean size) from canonical CCSD(T) on average, and at most 0.04 eV (3%), and bound every complex a little too weakly.", "charges_and_bond_orders": "Charges, Wiberg's bond orders (both in intrinsic atomic orbitals) and frontier levels are ωB97M-V's in SMD. Atoms are numbered by their lines in that point's own structure, and angles are in degrees.", "free_energies": "A free energy adds to each method's energy the zero-point and thermal terms of a rigid rotor and harmonic oscillator, with Grimme's free-rotor entropy for soft modes, at 1 mol/L. Each state is the lowest arrangement that was found for it, with no symmetry number or entropy of conformers, so values are for one bond. Changes of conformer and of hydrogen bonds, the moves of protons away from an intermediate's centre or within the reactants' and products' complexes, and a metal's uptake of water are all taken to be fast.", "barriers_and_rates": "The barrier is the largest rise in free energy along the path, from the separate reactants, their complex, or any intermediate that is reached before that rise's top. B3LYP-D4, with estimated thermal terms, judges which minima off the path are so reached. But where such a minimum seemed deep enough to raise the barrier, and its way in lay within about 30 kJ/mol of that top, ωB97M-V at 25 °C settles it for all methods. Every method's barrier is along the path that is lowest by ωB97M-V, which needn't be its own lowest. Rates are Eyring's, with no tunnelling or recrossing. The continuum is that of pure water at 25 °C at every temperature, which is a rough stand-in for a hot or concentrated bath, and its own entropy is counted in the energy. Bringing molecules together costs a gas's entropy here, so a barrier from the separate reactants probably grows too fast with temperature, by roughly 15 kJ/mol in 100 K, and these rates give no reliable activation energy."}, "known_errors": "These calculations missed their check against measurements, in every method. On 31 measured rates of molecules in water, ωB97M-V's barriers are 13 kJ/mol (17%) off on average, which is over a hundredfold in rate. It orders 49 of 53 clearly different pairs of molecules' rates rightly, but its differences are about as far off as the measured ones are large. Against 19 etch rates of Si, Ge and their compounds, each taken as one site's barrier, it's 27 kJ/mol (30%) off, and orders only 16 of 21 clear pairs rightly, so it doesn't predict selectivities. Its 22 activation energies are 30 kJ/mol (51%) too low on average. No molecule tested an oxidation, fluoride's attack on Si, or any bond of Si or Ge but Si–O, and nothing tested HfO₂, ZrO₂, a low-k film or any III–V compound but AlN. For bonds of Ge, ωB97M-V rightly makes SiGe slower than Si in TMAH, but with a barrier 40 kJ/mol (46%) too high. That of Ge in H₂O₂ is 57 (83%) too high, which wrongly makes it slower than Si there, though it really etches far faster. In our oxidations by peroxides, ωB97M-V is on average 14 kJ/mol (about 12% of the barrier) above CCSD(T) at 100 highest saddles whose O–O is over 1.7 Å, by up to 49, but on average level with it at 292 shorter ones. So a barrier with a long O–O is probably too high, and its choice between two mechanisms with unlike O–O lengths is unreliable. The products' complex is the lowest oxidised form that was found, which may lie further steps beyond the last saddle. In our own tests, three new searches in place of the one, with an earlier and less thorough way of following them up, moved 102 barriers by 4 kJ/mol (6%) on average, 13 of them by over 10, and by at most 26. Converging and vibrating the structures again in a triple-zeta basis on every atom moved 21 smaller cases' barriers by 1.2 kJ/mol (1.4%) on average, and by at most 4. The forces leave out the grid's response. Adding it, on a finer grid, moved 34 structures' free energies by 0.3 kJ/mol on average (0.4% of a typical barrier), and by at most 3.", "separate_reactants": {"about": "The zero of every level is the cluster alone at 1 mol/L, and the etchant together with its waters at 1 mol/L, each in the continuum.", "cluster": {"centre": "Ge2", "centre's_charge": 0.5, "centre's_neighbours": [{"atoms": "Ge2–Si4", "group": "SiH₃, which leaves", "length_ang": 2.402, "bond_order": 0.96, "charge": 0.42}, {"atoms": "Ge2–O1", "group": "OH", "length_ang": 1.845, "bond_order": 0.73, "charge": -0.89, "hydrogen_bonds_accepted": 0, "angle_from_the_leaving_atom": 108}, {"atoms": "Ge2–Si3", "group": "SiH₃", "length_ang": 2.402, "bond_order": 0.96, "charge": 0.42, "angle_from_the_leaving_atom": 115}, {"atoms": "Ge2–H6", "group": "H", "length_ang": 1.542, "bond_order": 0.95, "charge": -0.08, "angle_from_the_leaving_atom": 112}], "highest_filled_eV": -9.269, "lowest_empty_eV": 0.856}, "etchant_with_its_waters": {"molecules": "C₂H₄O₃ + 3 H₂O", "highest_filled_eV": -11.032}}, "mechanism": "oxidation in several steps", "lowest_path_found": [{"point": "the reactants' complex", "molecules": "C₂H₄O₃ + GeSi₂H₈O + 3 H₂O", "free_energy_at_25_C_kJ_per_mol": {"ωB97M-V": 17.4, "PBE0-D3(BJ)": 16.1, "r²SCAN-D4": 15.1, "LC-ωPBE-D3(BJ)": 17.9, "ωB97M-V in C-PCM": 22.3}, "energy_without_thermal_terms_by_ωB97M-V_kJ_per_mol": -40.0, "centre": "Ge2", "centre's_charge": 0.48, "centre's_neighbours": [{"atoms": "Ge2–Si4", "group": "SiH₃, which leaves", "length_ang": 2.394, "bond_order": 0.98, "charge": 0.44}, {"atoms": "Ge2–O1", "group": "OH", "length_ang": 1.854, "bond_order": 0.7, "charge": -0.8, "hydrogen_bonds_accepted": 2, "angle_from_the_leaving_atom": 103}, {"atoms": "Ge2–Si3", "group": "SiH₃", "length_ang": 2.403, "bond_order": 0.97, "charge": 0.42, "angle_from_the_leaving_atom": 117}, {"atoms": "Ge2–H14", "group": "H", "length_ang": 1.546, "bond_order": 0.94, "charge": -0.08, "angle_from_the_leaving_atom": 113}]}, {"point": "saddle 1", "what": "Between the two ends of its descents, Si4–O5 forms.", "unstable_mode_per_cm": "40i", "that_mode_mostly_changes": ["Si4–O5"], "free_energy_at_25_C_kJ_per_mol": {"ωB97M-V": 76.2, "PBE0-D3(BJ)": 72.5, "r²SCAN-D4": 67.5, "LC-ωPBE-D3(BJ)": 75.4, "ωB97M-V in C-PCM": 90.3}, "energy_without_thermal_terms_by_ωB97M-V_kJ_per_mol": 15.5, "centre": "Ge2", "centre's_charge": 0.46, "centre's_neighbours": [{"atoms": "Ge2–Si4", "group": "SiH₃, which leaves", "length_ang": 2.4, "bond_order": 0.97, "charge": 0.45}, {"atoms": "Ge2–O1", "group": "OH₂", "length_ang": 1.91, "bond_order": 0.6, "charge": -0.69, "hydrogen_bonds_accepted": 0, "angle_from_the_leaving_atom": 110}, {"atoms": "Ge2–Si3", "group": "SiH₃", "length_ang": 2.4, "bond_order": 0.98, "charge": 0.45, "angle_from_the_leaving_atom": 117}, {"atoms": "Ge2–H14", "group": "H", "length_ang": 1.54, "bond_order": 0.95, "charge": -0.06, "angle_from_the_leaving_atom": 112}], "other_changing_bonds": [{"atoms": "Si4–O5", "length_ang": 3.37, "bond_order": 0}]}, {"point": "intermediate 1", "what": "an intermediate with the bond whole", "molecules": "GeSi₂C₂H₁₂O₄ + 3 H₂O", "free_energy_at_25_C_kJ_per_mol": {"ωB97M-V": 57.5, "PBE0-D3(BJ)": 55.2, "r²SCAN-D4": 46.8, "LC-ωPBE-D3(BJ)": 64.8, "ωB97M-V in C-PCM": 59.0}, "energy_without_thermal_terms_by_ωB97M-V_kJ_per_mol": -4.2, "centre": "Ge2", "centre's_charge": 0.37, "centre's_neighbours": [{"atoms": "Ge2–Si4", "group": "SiH₃(O), which leaves", "length_ang": 2.417, "bond_order": 0.87, "charge": 0.6}, {"atoms": "Ge2–O1", "group": "OH₂", "length_ang": 1.949, "bond_order": 0.55, "charge": -0.69, "hydrogen_bonds_accepted": 0, "angle_from_the_leaving_atom": 118}, {"atoms": "Ge2–Si3", "group": "SiH₃", "length_ang": 2.405, "bond_order": 0.99, "charge": 0.43, "angle_from_the_leaving_atom": 117}, {"atoms": "Ge2–H14", "group": "H", "length_ang": 1.547, "bond_order": 0.95, "charge": -0.07, "angle_from_the_leaving_atom": 111}]}, {"point": "saddle 2", "what": "Between the two ends of its descents, Ge2–O5 forms, Ge2–Si4 breaks, O5–O6 breaks, H27 moves from O11 to O9 and H28 moves from O1 to O11.", "unstable_mode_per_cm": "453i", "that_mode_mostly_changes": ["O5–O6", "Ge2–O5"], "free_energy_at_25_C_kJ_per_mol": {"ωB97M-V": 74.1, "PBE0-D3(BJ)": 63.3, "r²SCAN-D4": 36.5, "LC-ωPBE-D3(BJ)": 94.9, "ωB97M-V in C-PCM": 75.0}, "energy_without_thermal_terms_by_ωB97M-V_kJ_per_mol": 17.3, "centre": "Ge2", "centre's_charge": 0.35, "centre's_neighbours": [{"atoms": "Ge2–Si4", "group": "SiH₃(O), which leaves", "length_ang": 2.484, "bond_order": 0.71, "charge": 0.71}, {"atoms": "Ge2–O1", "group": "OH₂", "length_ang": 1.959, "bond_order": 0.54, "charge": -0.69, "hydrogen_bonds_accepted": 0, "angle_from_the_leaving_atom": 126}, {"atoms": "Ge2–Si3", "group": "SiH₃", "length_ang": 2.409, "bond_order": 0.98, "charge": 0.43, "angle_from_the_leaving_atom": 114}, {"atoms": "Ge2–O5", "group": "O(O)(Si)", "length_ang": 2.686, "bond_order": 0.15, "charge": -0.55, "hydrogen_bonds_accepted": 1, "angle_from_the_leaving_atom": 40}, {"atoms": "Ge2–H14", "group": "H", "length_ang": 1.551, "bond_order": 0.94, "charge": -0.08, "angle_from_the_leaving_atom": 107}], "other_changing_bonds": [{"atoms": "O1–H28", "length_ang": 1.024, "bond_order": 0.65}, {"atoms": "Si4–O5", "length_ang": 1.796, "bond_order": 0.45}, {"atoms": "O5–O6", "length_ang": 1.594, "bond_order": 0.79}, {"atoms": "O11–H28", "length_ang": 1.543, "bond_order": 0.18}]}, {"point": "the products' complex", "molecules": "GeSi₂H₈O₂ + C₂H₄O₂ + 3 H₂O", "free_energy_at_25_C_kJ_per_mol": {"ωB97M-V": -432.6, "PBE0-D3(BJ)": -413.7, "r²SCAN-D4": -420.3, "LC-ωPBE-D3(BJ)": -427.5, "ωB97M-V in C-PCM": -427.2}, "energy_without_thermal_terms_by_ωB97M-V_kJ_per_mol": -496.7, "centre": "Ge2", "centre's_charge": 1.0, "centre's_neighbours": [{"atoms": "Ge2–Si4", "group": "SiH₃(O), which leaves", "length_ang": 3.194, "bond_order": 0, "charge": 1.01}, {"atoms": "Ge2–O1", "group": "OH", "length_ang": 1.808, "bond_order": 0.77, "charge": -0.85, "hydrogen_bonds_accepted": 1}, {"atoms": "Ge2–Si3", "group": "SiH₃", "length_ang": 2.394, "bond_order": 0.94, "charge": 0.44}, {"atoms": "Ge2–O5", "group": "O(Si)", "length_ang": 1.831, "bond_order": 0.67, "charge": -0.97, "hydrogen_bonds_accepted": 1}, {"atoms": "Ge2–H14", "group": "H", "length_ang": 1.536, "bond_order": 0.92, "charge": -0.08}]}], "barrier": {"at_25_C_kJ_per_mol": {"ωB97M-V": 76.2, "PBE0-D3(BJ)": 72.5, "r²SCAN-D4": 67.5, "LC-ωPBE-D3(BJ)": 94.9, "ωB97M-V in C-PCM": 90.3}, "range_over_the_methods_kJ_per_mol": 27.4, "that_range_as_percent_of_ωB97M-V's_barrier": 36, "by_ωB97M-V_it_runs": "from the separate reactants to saddle 1", "its_parts_by_ωB97M-V_kJ_per_mol": {"energy_in_a_vacuum": 45.7, "the_continuum": -30.2, "zero_point_energy": 3.7, "thermal_enthalpy": -2.6, "minus_T_times_entropy": 59.5}, "the_same_rise_by_the_structures'_B3LYP-D4_kJ_per_mol": 66.4}, "rates": [{"celsius": 25, "barrier_by_ωB97M-V_kJ_per_mol": 76.2, "log10_of_the_rate_per_second_with_1_mol_per_L_of_etchant": {"ωB97M-V": -0.6, "PBE0-D3(BJ)": 0.1, "r²SCAN-D4": 1.0, "LC-ωPBE-D3(BJ)": -3.8, "ωB97M-V in C-PCM": -3.0}, "log10_of_the_dilute_rate_constant_from_the_separate_reactants_by_ωB97M-V_L_per_mol_s": -0.6}, {"celsius": 80, "barrier_by_ωB97M-V_kJ_per_mol": 87.6, "log10_of_the_rate_per_second_with_1_mol_per_L_of_etchant": {"ωB97M-V": -0.1, "PBE0-D3(BJ)": 0.5, "r²SCAN-D4": 1.2, "LC-ωPBE-D3(BJ)": -2.7, "ωB97M-V in C-PCM": -2.2}}], "another_path": {"mechanism": "oxidation in one step", "points": ["the reactants' complex", {"point": "saddle 3", "what": "Between the two ends of its descents, Ge2–O5 forms, Si4–O5 forms, Ge2–Si4 breaks, O5–O6 breaks and H28 moves from O1 to O9.", "unstable_mode_per_cm": "358i", "that_mode_mostly_changes": ["O5–O6", "Ge2–O5", "Si4–O5"], "free_energy_at_25_C_kJ_per_mol": {"ωB97M-V": 79.2, "PBE0-D3(BJ)": 74.2, "r²SCAN-D4": 54.0, "LC-ωPBE-D3(BJ)": 99.1, "ωB97M-V in C-PCM": 82.9}, "energy_without_thermal_terms_by_ωB97M-V_kJ_per_mol": 28.6, "centre": "Ge2", "centre's_charge": 0.39, "centre's_neighbours": [{"atoms": "Ge2–Si4", "group": "SiH₃(O), which leaves", "length_ang": 2.502, "bond_order": 0.72, "charge": 0.69}, {"atoms": "Ge2–O1", "group": "OH₂", "length_ang": 1.968, "bond_order": 0.53, "charge": -0.67, "hydrogen_bonds_accepted": 0, "angle_from_the_leaving_atom": 113}, {"atoms": "Ge2–Si3", "group": "SiH₃", "length_ang": 2.404, "bond_order": 0.98, "charge": 0.44, "angle_from_the_leaving_atom": 124}, {"atoms": "Ge2–O5", "group": "O(O)(Si)", "length_ang": 2.538, "bond_order": 0.16, "charge": -0.55, "hydrogen_bonds_accepted": 1, "angle_from_the_leaving_atom": 43}, {"atoms": "Ge2–H14", "group": "H", "length_ang": 1.553, "bond_order": 0.94, "charge": -0.08, "angle_from_the_leaving_atom": 109}], "other_changing_bonds": [{"atoms": "Si4–O5", "length_ang": 1.838, "bond_order": 0.42}, {"atoms": "O5–O6", "length_ang": 1.551, "bond_order": 0.81}], "other_imaginary_modes_counted_as_real_per_cm": ["50i"]}, "the products' complex"], "barrier_at_25_C_kJ_per_mol": {"ωB97M-V": 79.2, "PBE0-D3(BJ)": 74.2, "r²SCAN-D4": 54.0, "LC-ωPBE-D3(BJ)": 99.1, "ωB97M-V in C-PCM": 82.9}}, "net_reaction": {"about": "That bond's reaction with the neutral reagent, between separate molecules in the continuum with no explicit water, each at 1 mol/L but for water, which is pure. The path's own products may differ from these, as by taking up water. Against eight measured equilibria, ωB97M-V's net reactions are 28 kJ/mol (109%) too favourable for the four in which HF replaces a borate's OH, and 6 (47%) off on average for the rest.", "smiles": "CC(=O)OO + [OH][GeH]([SiH3])[SiH3] >> CC(=O)O + [OH][GeH]([SiH3])[O][SiH3]", "free_energy_at_25_C_kJ_per_mol": {"ωB97M-V": -450.5, "PBE0-D3(BJ)": -426.2, "r²SCAN-D4": -431.3, "LC-ωPBE-D3(BJ)": -445.3, "CCSD(T)": -454.9, "ωB97M-V in C-PCM": -447.9}, "energy_without_thermal_terms_by_ωB97M-V_kJ_per_mol": -457.3}, "other_saddles_or_held_points": {"about": "These are the structures' own B3LYP-D4 energies, with no thermal terms, above the reactants' complex. None is on the paths above.", "list": [{"between": ["an adduct", "an adduct"], "is_a_saddle": true, "energy_kJ_per_mol": 51.5, "changing_bonds_ang": ["Si–O 2.34"]}, {"between": ["the reactants' complex", "an adduct"], "is_a_saddle": true, "energy_kJ_per_mol": 56.9, "changing_bonds_ang": ["O–H 1.17", "Ge–O 2.60", "O–H 1.35", "O–H 1.10", "O–H 1.25"]}, {"between": ["the products' complex", "an adduct"], "is_a_saddle": true, "energy_kJ_per_mol": 62.4, "changing_bonds_ang": ["Ge–Si 2.54", "Ge–O 2.58", "Si–O 1.81", "O–O 1.59"]}, {"between": ["intermediate 1", "an adduct"], "is_a_saddle": false, "energy_kJ_per_mol": 77.2, "changing_bonds_ang": ["Ge–O 3.46"]}]}, "starts_in_the_search": 7861, "series": ["Ge(SiH₃)–SiH₃, with H or OH on the centre, in which what changes is the number of OH groups on the centre", "GeH(SiH₃)(OH)–SiH₃ with each etchant"], "structures_ang": {"the separate cluster": ["O -0.062 -1.923 1.148", "Ge 0.509 -0.267 0.570", "Si -1.205 1.333 1.089", "Si 1.058 -0.444 -1.761", "H -0.868 -2.200 0.685", "H 1.766 -0.060 1.440", "H -2.443 0.994 0.341", "H -0.759 2.695 0.695", "H -1.500 1.316 2.546", "H -0.163 -0.792 -2.533", "H 1.589 0.853 -2.253", "H 2.079 -1.503 -1.968"], "the reactants' complex": ["O 0.656 1.103 -0.456", "Ge 2.302 0.273 -0.653", "Si 1.852 -2.076 -0.878", "Si 3.474 0.965 1.316", "O -0.646 0.341 1.658", "O -0.747 -1.055 1.366", "C -1.949 -1.411 0.860", "C -1.984 -2.883 0.581", "O -2.854 -0.627 0.658", "O -2.820 1.958 -0.543", "O -0.571 3.491 0.153", "O -1.209 0.648 -2.360", "H 0.036 0.888 -1.204", "H 2.907 0.868 -1.945", "H 2.949 -2.719 -1.648", "H 0.571 -2.255 -1.606", "H 1.757 -2.720 0.455", "H 2.778 0.430 2.513", "H 4.860 0.436 1.276", "H 3.511 2.448 1.390", "H -0.469 3.670 1.100", "H -2.920 -3.296 0.982", "H -1.990 -3.016 -0.513", "H -1.119 -3.404 1.006", "H -2.098 2.542 -0.214", "H -2.812 1.184 0.054", "H 0.026 2.727 -0.027", "H -0.128 0.669 0.846", "H -1.894 1.107 -1.811", "H -1.470 -0.286 -2.356"], "saddle 1": ["O 2.084 0.700 0.186", "Ge 1.245 0.678 1.902", "Si 2.309 -1.149 3.038", "Si -1.140 0.569 1.658", "O -0.485 -0.495 -1.471", "O -1.907 -0.417 -1.650", "C -2.343 0.763 -2.058", "C -3.835 0.794 -2.222", "O -1.610 1.726 -2.277", "O 2.648 -1.610 -0.724", "O 1.012 2.131 -1.614", "O 0.237 -2.685 -0.354", "H 2.327 -0.224 -0.207", "H 1.710 2.051 2.422", "H 1.753 -2.433 2.548", "H 2.017 -0.994 4.485", "H 3.773 -1.104 2.805", "H -1.660 0.958 2.998", "H -1.627 1.539 0.654", "H -1.584 -0.808 1.355", "H 0.081 1.852 -1.812", "H -4.245 1.556 -1.542", "H -4.072 1.101 -3.253", "H -4.294 -0.179 -2.008", "H 1.814 -2.132 -0.543", "H 3.360 -2.051 -0.235", "H 0.958 3.066 -1.361", "H 1.629 1.282 -0.540", "H -0.162 -1.836 -0.767", "H 0.007 -2.648 0.587"], "intermediate 1": ["O 2.177 0.737 0.301", "Ge 1.107 0.468 1.908", "Si 2.160 -1.465 2.877", "Si -1.300 0.432 1.682", "O -0.916 0.111 -0.178", "O -2.147 -0.006 -0.938", "C -2.270 0.911 -1.902", "C -3.551 0.734 -2.663", "O -1.439 1.773 -2.138", "O 2.636 -1.437 -0.993", "O 1.041 2.472 -1.207", "O 0.142 -2.366 -0.631", "H 1.748 1.412 -0.339", "H 1.569 1.738 2.662", "H 1.737 -1.567 4.297", "H 3.640 -1.346 2.813", "H 1.736 -2.690 2.156", "H -1.271 0.688 3.214", "H -2.084 1.647 1.323", "H -2.063 -0.846 1.755", "H 1.521 2.673 -2.026", "H -4.097 1.689 -2.651", "H -3.299 0.500 -3.709", "H -4.175 -0.063 -2.243", "H 1.761 -1.899 -0.870", "H 3.293 -1.991 -0.545", "H 0.153 2.147 -1.493", "H 2.385 -0.116 -0.228", "H 0.069 -2.861 0.200", "H -0.262 -1.481 -0.435"], "saddle 2": ["O 2.199 0.804 0.196", "Ge 1.132 0.579 1.822", "Si 2.202 -1.340 2.810", "Si -1.349 0.549 1.940", "O -0.990 0.349 0.192", "O -2.318 0.195 -0.675", "C -2.176 0.641 -1.907", "C -3.419 0.417 -2.730", "O -1.160 1.160 -2.356", "O 2.484 -1.412 -1.086", "O 1.004 2.466 -1.351", "O -0.061 -2.157 -0.618", "H 2.349 -0.063 -0.325", "H 1.612 1.871 2.533", "H 1.770 -2.573 2.105", "H 1.800 -1.433 4.236", "H 3.681 -1.222 2.723", "H -0.929 0.679 3.424", "H -2.153 1.799 1.837", "H -2.188 -0.675 2.087", "H 1.503 2.702 -2.148", "H -3.659 1.348 -3.264", "H -3.190 -0.359 -3.478", "H -4.271 0.095 -2.120", "H 1.583 -1.805 -0.924", "H 3.113 -2.008 -0.651", "H 0.207 1.977 -1.673", "H 1.766 1.473 -0.448", "H -0.391 -1.292 -0.282", "H -0.152 -2.766 0.131"], "the products' complex": ["O 2.146 0.787 0.076", "Ge 1.501 0.595 1.754", "Si 2.416 -1.328 2.848", "Si -1.643 1.159 1.783", "O -0.283 0.257 1.517", "O -0.373 -0.100 -2.984", "C -1.371 0.263 -2.361", "C -2.660 -0.505 -2.333", "O -1.395 1.366 -1.639", "O 1.584 -1.425 -1.385", "O 0.867 2.623 -1.415", "O -0.493 -2.206 0.266", "H 2.019 -0.044 -0.460", "H 1.611 1.996 2.374", "H 2.277 -2.493 1.942", "H 1.663 -1.557 4.105", "H 3.846 -1.072 3.143", "H -1.923 1.240 3.240", "H -1.477 2.537 1.261", "H -2.774 0.483 1.109", "H 1.351 2.725 -2.249", "H -2.632 -1.336 -3.048", "H -2.809 -0.899 -1.315", "H -3.504 0.164 -2.554", "H 0.902 -1.824 -0.793", "H 1.046 -0.990 -2.075", "H -0.492 1.839 -1.626", "H 1.405 1.984 -0.873", "H -0.499 -1.356 0.762", "H -0.307 -2.884 0.932"], "saddle 3": ["O 0.142 0.391 -1.371", "Ge 0.226 -1.572 -1.495", "Si -1.419 -1.948 -3.207", "Si 0.213 -2.709 0.734", "O -0.438 -0.997 0.887", "O -0.549 -0.327 2.281", "C -0.234 0.950 2.177", "C -0.252 1.667 3.496", "O 0.043 1.497 1.110", "O 1.921 3.328 0.148", "O 2.110 1.854 -2.136", "O -3.122 -0.406 0.274", "H 0.942 0.913 -1.743", "H 1.648 -1.686 -2.108", "H -2.747 -1.504 -2.710", "H -1.477 -3.400 -3.516", "H -1.088 -1.194 -4.444", "H 0.720 -3.941 -0.029", "H 1.378 -2.504 1.641", "H -0.948 -3.360 1.405", "H 2.162 2.426 -1.325", "H -0.537 1.006 4.322", "H -0.957 2.509 3.423", "H 0.753 2.079 3.674", "H 1.274 2.769 0.631", "H 2.706 3.353 0.716", "H 2.950 1.370 -2.167", "H 0.045 0.676 -0.418", "H -2.182 -0.652 0.414", "H -3.282 -0.587 -0.664"]}, "run_times": ["search by a learned potential (OrbMol-v2) plus a model of solvation (30 atoms): 1,053 s on 32 vCPUs (Intel Xeon).", "convergence of saddles, with the descents to their ends, by B3LYP-D4 in C-PCM water, in PySCF, 7 runs (30 atoms): 617 to 2,319 s each on 16 vCPUs (AMD EPYC, Intel Xeon).", "relaxation of the lowest candidates by B3LYP-D4 in C-PCM water, in PySCF, 3 runs (30 atoms): 453 to 681 s each on 16 vCPUs (AMD EPYC, Intel Xeon).", "vibrations by B3LYP-D4 in C-PCM water, in PySCF, 6 runs (30 atoms): 724 to 1,358 s each on 32 vCPUs (AMD EPYC, Intel Xeon).", "search by a learned potential (OrbMol-v2) plus a model of solvation, 3 runs (12 to 18 atoms): 15 to 634 s each on 16 vCPUs (AMD EPYC).", "relaxation of the lowest candidates by B3LYP-D4 in C-PCM water, in PySCF, 5 runs (8 to 18 atoms): 30 to 246 s each on 4 vCPUs (AMD EPYC).", "vibrations by B3LYP-D4 in C-PCM water, in PySCF, 3 runs (8 to 12 atoms): 50 to 249 s each on 4 vCPUs (AMD EPYC).", "vibrations by B3LYP-D4 in C-PCM water, in PySCF, 2 runs (13 to 18 atoms): 101 to 214 s each on 16 vCPUs (AMD EPYC, Intel Xeon).", "search by a learned potential (OrbMol-v2) plus a model of solvation, 2 runs (8 to 9 atoms): 22 to 279 s each on 4 vCPUs (AMD EPYC).", "def2-TZVPD single points in PySCF, in four functionals in SMD water, and in ωB97M-V also in C-PCM and a vacuum, 6 runs (30 atoms): 664 to 954 s each on 8 vCPUs (AMD EPYC, Intel Xeon).", "def2-TZVPD single points in PySCF, in four functionals in SMD water, and in ωB97M-V also in C-PCM and a vacuum, 5 runs (8 to 18 atoms): 44 to 325 s each on 4 vCPUs (AMD EPYC)."]}